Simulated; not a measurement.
{"film": "amorphous In₂O₃", "defect": "an oxygen vacancy", "method": "Plane-wave PAW DFT in VASP 6.6.1, with the potentials In_d, Ga_d_GW, Zn, O and H, at 450 eV, in a periodic amorphous cell of about 72 metal atoms, made self-consistent at the one k-point (¼, ¼, ¼). Each run begins with a rough one in PBEsol, which in a charged cell gives a BRMIX warning, as it starts from neutral atoms. Every run is a single point at a structure that r²SCAN relaxed in our DFT code, in a cell that a learned potential had quenched. A defect's structure is a minimum from a search about one site. It needn't be the lowest there, nor its charge the stable one. The cell has one defect for about 100 O, and a uniform background cancels any charge. Its O are matched to the perfect film's by the least movement, which also names any vacant site, and a distance from the defect is from the nearest of that site and its H. The O K edge is the absorption of X-rays by one O's 1s electron, in the dipole approximation, as the mean of three polarisations. The cell is made self-consistent, without spin, with a whole 1s electron or half of one taken from that O and from the cell, in the meta-GGA r²SCAN or LAK. With that density held, the empty levels are found at four special k-points. A line's energy is its level, plus the cost in total energy of the whole hole in the same functional, plus one constant for each method, which puts crystalline ZnO's highest peak at 537.6 eV, the median of seven published spectra, which span 1.1 eV. Lines are Gaussians, 1 eV wide at half height, and there are no vibrations or excitations of a second electron. Everything is for 528 to 548 eV. The edge is where the cross-section first reaches 0.25 Mb, the mean energy is weighted by it, and a peak is a maximum that stands out by 3% of the highest. An initial-state shift is the depth of r²SCAN's 1s level with no hole, less the mean in the perfect cell. For that, the levels of the half of the atoms that lie furthest from the defect are aligned with the perfect cell's. The O is the hydroxyl's, or at a vacancy the one within 4 Å whose level the vacancy changes most, up or down. It's compared with the O at the same site of the perfect film. A film's spectrum would be the mean over all its O. The initial-state shifts aren't corrected for the charged defect's periodic images or background. In, Ga and Zn count as bonded to O within 2.65, 2.35 and 2.5 Å, and to H within 2.45, 2.2 and 2.25, and H to O within 1.3.", "film's_making": "The film is modelled by 7 cubic, periodic and stoichiometric cells of 180 atoms, with no surface and no hydrogen of their own. A learned potential cooled each from a melt, at 30 K/ps from 1,900 to 700 K, at no pressure. Most compositions were cooled more slowly, but those like this one then tend to crystallise. 5 more of this film's cells were dropped for beginning to crystallise. r²SCAN relaxed the cells to zero pressure, though a cube keeps a shear stress of about 1 GPa, and aged them: it put a vacancy (neutral, and +2) or a proton at each O, or a hydride beside each metal atom, relaxed, undid that and relaxed again, and kept any form that was over 0.04 eV lower with no O–O or metal–metal bond. A wider search can still find lower ones. A sputtered or ALD film isn't made so, and its structure may differ.", "known_errors": "At three sites in r²SCAN with a whole hole, a 3×3×3 mesh in place of the four k-points changed the cross-section by 1% on average, and moved the edge and peaks by at most 0.1 eV, though a faint peak can come or go. No larger cell was tried, and no second code has repeated a spectrum.", "lab_check": "Six measured peaks of crystalline β-Ga₂O₃, In₂O₃ and Mg(OH)₂ were compared with our nearest ones. On the scale that we had fixed beforehand, from the highest peaks of ZnO and MgO, r²SCAN's with a whole hole were 1.0 eV off on average, or 30% of the peaks' spacing, which misses our bar of 15%. That matched different peaks of MgO, so after seeing the spectra we set the scale here on ZnO alone. On it the miss is 0.5 eV (15%) with a whole hole in either functional, which is no fresh test. Half a hole does as well on the oxides, but gives no separate first peak in the hydroxide. The heights weren't checked, and we found no measured spectrum of a film like these or of a defect.", "series": "O K edges: oxygen vacancies in amorphous In₂O₃", "cell": {"name": "cell 5, site 128", "atoms_with_no_defect": "In72 O108", "side_Å": 13.43, "film's_density_g/cm³": 6.77}, "charge": "+2", "metals_about_the_vacant_site_in_the_perfect_film": "In3", "atoms_within_4_Å_of_the_defect_or_described_below,_by_their_numbers_in_this_cell,_xyz_in_Å": "the vacant site: 0.00 0.00 0.00; In 44: -0.51 -2.16 0.00; In 14: -1.63 0.51 1.71; O 171: 1.30 1.43 -1.56; O 89: 1.27 -1.95 -1.01; O 161: -1.08 2.23 0.64; O 154: -0.75 -1.47 1.97; In 66: 2.43 -0.23 -1.01; O 138: 2.36 -0.52 1.26; In 6: 0.87 2.84 -0.09; O 153: -2.28 -1.76 -0.89; In 53: 0.97 -0.66 3.16; O 115: -3.27 0.74 0.41; O 85: -0.29 1.10 3.21; O 100: -2.09 0.80 -2.61; In 8: -2.47 2.28 -1.08; In 34: -0.34 1.58 -3.30; O 148: 2.02 2.69 1.64; O 159: -0.73 3.25 -1.93; In 45: -2.17 -1.35 -2.99; O 140: -0.28 -0.93 -3.85", "O": "atom 154", "is": "the most changed O within 4 Å", "neighbours_(and_how_many_O_each_metal_has)": "In at 2.10 Å (4 O), In at 2.17 Å (5 O), In at 2.24 Å (6 O), In at 2.41 Å (5 O)", "from_the_defect_Å": 2.57, "in_the_perfect_film": "In at 2.15 Å (5 O), In at 2.22 Å (6 O), In at 2.23 Å (5 O), In at 2.33 Å (6 O)", "moved_from_there_Å": 0.26, "initial-state_shift_in_r²SCAN_eV": 1.34, "of_which_the_change_from_the_perfect_film_eV": 0.83, "absorption_in_the_perfect_film": {"cross-section_in_Mb_at_every_0.5_eV_from_528_eV": {"r²SCAN, whole hole": "0.00 0.00 0.00 0.00 0.00 0.02 0.07 0.21 0.46 0.81 1.18 1.34 1.14 0.82 0.68 0.73 0.74 0.60 0.55 0.59 0.59 0.55 0.49 0.43 0.39 0.44 0.47 0.43 0.36 0.30 0.29 0.30 0.29 0.29 0.29 0.29 0.29 0.31 0.31 0.28 0.28", "r²SCAN, half a hole": "0.00 0.00 0.00 0.00 0.02 0.06 0.15 0.27 0.47 0.76 1.10 1.36 1.31 1.03 0.92 1.01 0.89 0.73 0.72 0.77 0.77 0.71 0.62 0.54 0.56 0.60 0.58 0.50 0.41 0.37 0.35 0.35 0.34 0.33 0.33 0.33 0.34 0.34 0.31 0.29 0.31", "LAK, whole hole": "0.00 0.00 0.00 0.00 0.00 0.02 0.08 0.22 0.48 0.83 1.18 1.32 1.13 0.82 0.70 0.73 0.69 0.55 0.50 0.55 0.57 0.53 0.47 0.41 0.38 0.42 0.46 0.43 0.37 0.30 0.29 0.29 0.29 0.28 0.28 0.28 0.29 0.31 0.31 0.28 0.27"}, "peaks_in_eV_(and_Mb)": {"r²SCAN, whole hole": "533.4 (1.34), 535.8 (0.76), 537.7 (0.60), 540.9 (0.47)", "r²SCAN, half a hole": "533.7 (1.39), 535.5 (1.01), 537.7 (0.78), 540.5 (0.60)", "LAK, whole hole": "533.4 (1.32), 537.9 (0.57), 541.0 (0.46)"}, "edge_eV": {"r²SCAN, whole hole": 531.59, "r²SCAN, half a hole": 531.42, "LAK, whole hole": 531.56}, "mean_energy_eV": {"r²SCAN, whole hole": 537.78, "r²SCAN, half a hole": 537.83, "LAK, whole hole": 537.75}}, "absorption_with_the_defect": {"cross-section_in_Mb_at_every_0.5_eV_from_528_eV": {"r²SCAN, whole hole": "0.00 0.00 0.00 0.00 0.00 0.05 0.15 0.25 0.48 0.83 1.16 1.24 1.13 0.96 0.79 0.73 0.67 0.58 0.51 0.50 0.51 0.48 0.48 0.46 0.41 0.37 0.37 0.39 0.36 0.32 0.29 0.27 0.28 0.31 0.33 0.33 0.32 0.32 0.32 0.34 0.37", "r²SCAN, half a hole": "0.00 0.00 0.00 0.00 0.01 0.05 0.16 0.33 0.57 0.86 1.10 1.24 1.28 1.20 1.11 1.03 0.87 0.73 0.67 0.65 0.62 0.62 0.63 0.56 0.50 0.49 0.51 0.48 0.42 0.36 0.32 0.33 0.34 0.35 0.36 0.35 0.35 0.35 0.35 0.37 0.38", "LAK, whole hole": "0.00 0.00 0.00 0.00 0.01 0.07 0.17 0.25 0.49 0.87 1.17 1.20 1.08 0.94 0.79 0.72 0.66 0.55 0.47 0.46 0.47 0.45 0.46 0.45 0.40 0.36 0.35 0.37 0.35 0.31 0.28 0.27 0.28 0.30 0.32 0.32 0.31 0.32 0.33 0.34 0.37"}, "peaks_in_eV_(and_Mb)": {"r²SCAN, whole hole": "533.4 (1.24)", "r²SCAN, half a hole": "533.9 (1.28)", "LAK, whole hole": "533.3 (1.22)"}, "edge_eV": {"r²SCAN, whole hole": 531.48, "r²SCAN, half a hole": 531.29, "LAK, whole hole": 531.5}, "mean_energy_eV": {"r²SCAN, whole hole": 537.79, "r²SCAN, half a hole": 537.8, "LAK, whole hole": 537.75}}, "change_from_the_perfect_film_eV": {"edge": {"r²SCAN, whole hole": -0.11, "r²SCAN, half a hole": -0.13, "LAK, whole hole": -0.07}, "mean energy": {"r²SCAN, whole hole": 0.01, "r²SCAN, half a hole": -0.04, "LAK, whole hole": 0.0}}, "run_times": ["r²SCAN ground state, with core levels and field gradients, in VASP, 2 runs (179 to 180 atoms): 859 to 911 s each on 16 vCPUs (AMD EPYC, Intel Xeon).", "r²SCAN single point with a core hole, and its absorption at that density, in VASP, 2 runs (179 to 180 atoms): 2,172 to 2,357 s each on 16 vCPUs (AMD EPYC).", "r²SCAN single point with half a core hole, and its absorption at that density, in VASP, 2 runs (179 to 180 atoms): 2,124 to 2,322 s each on 16 vCPUs (AMD EPYC).", "LAK single point with a core hole, and its absorption at that density, in VASP, 2 runs (179 to 180 atoms): 2,460 to 3,390 s each on 16 vCPUs (AMD EPYC, Intel Xeon).", "LAK ground state, with core levels and field gradients, in VASP, 2 runs (179 to 180 atoms): 540 to 1,198 s each on 16 vCPUs (Intel Xeon)."]}